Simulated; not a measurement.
{"formula": "Y2Ti2O7", "space_group": "Fd-3m", "property": "an insulator's optical gap, which is its quasiparticle gap less the exciton's binding", "method": {"name": "G₀W₀ with the Bethe–Salpeter equation, starting from the crystal as relaxed in r²SCAN", "program": "dft", "as_run": ["Optical gap by G₀W₀ and the Bethe–Salpeter equation, in the DFT code, from r²SCAN's states on its structure from r²SCAN. Spin–orbit coupling, phonons and the ions' screening are left out."], "by_quantity": ["optical gap: G₀W₀ and the Bethe–Salpeter equation, for the lowest exciton, which may be dark or indirect"], "in_general": "The lowest singlet exciton's binding energy is taken off G₀W₀'s gap from r²SCAN. Spin–orbit coupling, phonons and the ions' screening are left out. The result missed 45 measured optical gaps above 3 eV by 0.4 eV on average, against HSE06's 0.8. It averaged 0.3 eV too low above 5 eV. Those tests extrapolated the basis, where this calculation takes the DFT code's correction for it, and their errors needn't hold where compact d or f levels form a band edge. The DFT code calculates the quasiparticle levels and solves the equation. Our own scripts extrapolate both in k-points, apply the DFT code's correction for the incomplete basis, subtract the binding from the gap, and use the Wannier–Mott formula for an exciton that is too wide.", "caveats": ["No parameter was fitted to measurement, but r²SCAN is G₀W₀'s usual start here because it came nearest to measured gaps in tests, which may have included this crystal."]}, "notes": ["Optical gap by G₀W₀ and the Bethe–Salpeter equation, in the DFT code, from r²SCAN's states on its structure from r²SCAN. Spin–orbit coupling, phonons and the ions' screening are left out."], "caution": "Some of these results are doubtful; see the notes after them.", "values": {"optical_gap_by_G₀W₀_and_the_Bethe–Salpeter_equation_in_eV": 4.18, "energy_of_the_lowest_direct_exciton_by_G₀W₀_and_the_Bethe–Salpeter_equation_in_eV": 4.22, "excess_of_the_least_direct_gap_over_the_band_gap_by_G₀W₀_before_the_exciton_in_eV": 0.04, "binding_energy_of_the_exciton_that_the_optical_gap_counts_in_eV": 0.41, "band_gap_by_G₀W₀_before_the_exciton_in_eV": 4.59, "is_found_to_have_a_dark_or_weak_lowest_exciton_with_no_bright_line_within_0.4_eV_(counted_as_no_if_its_brightness_isn't_calculated)": false}, "structure": {"origin_choice": 2, "cell": {"a": 10.095}, "sites": [["Y", "16c", 0, 0, 0], ["Ti", "16d", 0.5, 0.5, 0.5], ["O", "8a", 0.125, 0.125, 0.125], ["O", "48f", 0.4204, 0.125, 0.125]], "relaxed_in": "r²SCAN", "starting_structure": "a measured one from the Crystallography Open Database"}, "notes_on_the_results": {"notes": ["Band gap by G₀W₀: 4.59 eV, indirect, from X to Γ. The least direct gap is 4.63 eV, at Γ. Other k-points, in another valley or along a flat band, lie so near an edge in energy that whether the gap is direct is too close to tell. Taken at face value, the valence band is 0.04 eV lower at Γ than at X.", "On r²SCAN's bands, all moved by one shift, the equation binds the lowest singlet exciton by 0.42 eV below the least direct gap, with an electronic permittivity of 5.03 in the random-phase approximation, after numerical corrections to the 0.38 and 0.38 eV that meshes of 216 and 343 k-points give. On G₀W₀'s own levels, by a run on a coarse mesh, that becomes 0.41 eV.", "The lowest singlet (3 states alike) is dark, with an oscillator strength under 0.0001 per nm³. It sets the optical gap all the same, since it can still absorb a little, by itself or with a phonon. The first bright line lies about 10 meV above it.", "Optical gap: 4.18 eV, with a numerical error of about 0.25 eV. That error's share from the basis isn't measured for this crystal, but is taken as 40% of G₀W₀'s correction for it, and at least 0.25 eV. The binding energy is taken off the band gap, which lies a little under the least direct one.", "The compact d levels of Ti converge very slowly with the basis in GW, so where they form a band edge, the gap rests on the DFT code's correction for that basis, and may be off by a few tenths of an eV. But its accuracy isn't established for Ti, where the error may be larger."], "on_the_method": {"caveats": ["The compact d levels of Ti converge very slowly with the basis in GW, so where they form a band edge, the gap rests on the DFT code's correction for that basis, and may be off by a few tenths of an eV. But its accuracy isn't established for Ti, where the error may be larger."], "uncertainty_of_the_calculation": {"optical gap": "0.25 eV"}}}, "run_times": {"this_calculation": ["G₀W₀@r²SCAN quasiparticle energies with their ground state, 2 runs (22 atoms, 672 bands, 100 eV screening cutoff): 2.9 min (2×2×2 k-mesh) and 7.1 min (3×3×3 k-mesh) on 4 vCPUs (AMD EPYC).", "G₀W₀@r²SCAN quasiparticle energies without the basis correction, with their ground state (22 atoms, 3×3×3 k-mesh, 672 bands, 100 eV screening cutoff): 41 s on 4 vCPUs (Intel Xeon).", "G₀W₀@r²SCAN quasiparticle energies with the basis correction, with their ground state (22 atoms, 3×3×3 k-mesh, 502 bands, 100 eV screening cutoff): 49 s on 4 vCPUs (Intel Xeon).", "r²SCAN single point with band energies, 2 runs (22 atoms): 8 s (4×4×4 k-mesh, bands at 3 k-points) and 19 s (6×6×6 k-mesh, bands at 8 k-points) on 4 vCPUs.", "r²SCAN single point with band energies (22 atoms, 6×6×6 k-mesh, bands at 53 k-points): 11 s on 16 vCPUs (AMD EPYC).", "r²SCAN DFPT permittivity and Born charges with their ground state (22 atoms, 4×4×4 k-mesh, 6×6×6 k-mesh for the field's response in a reduced basis): 1.7 min on 16 vCPUs (AMD EPYC).", "BSE@r²SCAN singlet and triplet excitons with their ground state and RPA screening, 5 runs (22 atoms): from 23 s (3×3×3 k-mesh, 13 valence and 12 conduction bands, 207 empty bands in the screening, 50 eV screening cutoff) to 36 min (7×7×7 k-mesh, 13 valence and 12 conduction bands, 207 empty bands in the screening, 50 eV screening cutoff) on 16 vCPUs, summing to 50 min.", "BSE@G₀W₀@r²SCAN singlet exciton with its quasiparticle energies and ground state (22 atoms, 3×3×3 k-mesh, 13 valence and 12 conduction bands, 584 empty bands in the screening, 100 eV screening cutoff): 68 s on 16 vCPUs (AMD EPYC).", "Together these used 15 vCPU-hours."]}}